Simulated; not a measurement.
{"material": "amorphous SiO₂/largely crystalline HfO₂ with an oxide layer of 50% Ce and 50% Sc", "family": "dipole layers between amorphous silica and largely crystalline hafnia", "design": {"dopant": "Sc", "codopant": "Ce", "share": 50}, "added_cations_1e14_per_cm2": {"Ce": 3.63, "Sc": 3.63}, "method": "Learned potentials made this structure. NEP89 quenched the two films, and PET-MAD relaxed them, and then, with every mass set to 25 u, melted the middle of the stack at 5000 K, held it at 3200 K for 4.5 ps, cooled it to 1400 K in 9 ps and then to 100 K, and relaxed it. r²SCAN at 500 eV (PAW, Γ point, dipole correction) then relaxed it for up to 12 steps, towards 0.12 eV/Å. Atoms tagged 0 stayed where the potentials put them, and those tagged 2 moved as one body. The undoped stacks' and crystalline oxides' values were calculated beforehand in the DFT code, with the same PAW files. A threshold shift is the vacuum step of a blank, which is the same stack with a layer of HfO₂, less this stack's.", "check_against_measurements": "This method missed its check: for six elements, differences between mean shifts were 0.32 V off, where 0.25 was allowed and predicting no change gives 0.44. That supports a large change's direction, and not its size. The other quantities are unchecked. No measured shift was compared for Ce. Measured with Sc alone, in other stacks: −0.05 V for a whole film of its oxide, with fixed charge taken out (Adachi et al., ECS Transactions 11(4), 157, 2007).", "limits": "There is no silicon channel, gate metal or fixed charge, and the layer was put at the interface by hand. The potentials have no explicit long-range electrostatics. PET-MAD's energies favour large dipoles more than r²SCAN's do, so it probably exaggerates differences between layers. The slab's free faces can set its gap. The melt's height is fixed by an assumed volume for each oxide, which the added thickness mostly repeats.", "note": "This is one small glass. Its step scatters from glass to glass by 0.6 to 1.2 V, depending on the layer, so only the mean of many is a prediction. A state's shares are as the DFT code divides it among the atoms, and another division would give other shares.", "zero_of_the_shifts": "The blank only adds HfO₂ to HfO₂, which should shift nothing, yet its vacuum step lies 0.26 ± 0.05 V from that of the stack with no layer, for an unknown cause. So the zero of these shifts is unsure by about that much, and those from the blank were mostly more negative than the measured ones.", "threshold_shift_of_all_cells_V": {"mean": -0.417, "standard_error": 0.062, "cells": 126, "mean_from_the_stack_with_no_layer": -0.152}, "r2SCAN": {"vacuum_step_hafnia_less_silica_eV": -1.934, "slab_gap_eV": 1.608, "highest_filled_state_shares": {"O": 0.94, "Si": 0.02, "Hf": 0.0, "Ce": 0.0, "Sc": 0.04}, "lowest_empty_state_shares": {"O": 0.04, "Si": 0.0, "Hf": 0.0, "Ce": 0.96, "Sc": 0.0}, "threshold_shift_V": -0.069, "largest_force_left_eV_per_angstrom": 0.094, "dopants": {"Ce": {"effective_coordination_number": 5.47, "oxygen_bond_angstrom": 2.264, "share_of_its_oxygens_on_Si": 0.45, "share_of_its_oxygens_on_Hf": 0.45}, "Sc": {"effective_coordination_number": 5.23, "oxygen_bond_angstrom": 2.108, "share_of_its_oxygens_on_Si": 0.56, "share_of_its_oxygens_on_Hf": 0.33}}, "Si_O_Si_bridges": 39, "oxygens_on_one_Si": 18, "O_O_bonds": 0}, "structure_from_the_learned_potentials": {"cell_angstrom": [10.5, 10.5, 30.0], "elements": "O O Si O Si Si Si O O O O Si O O O O O O O Si O Si O Si O Si Si O O Si O Si O O O O O Si O O Si O Si Si O O Si O O O O Si Si O O O Si O Si O O O O O O O O Si O Si Si O Hf O O Hf O Hf O O Hf O Hf O O O O O Hf Hf O O Hf O O O O Hf O O Hf O O O O O O O Hf Hf O O O O Hf O Hf O Hf Hf O O Hf Hf Hf O O Hf O O Hf O Hf O O O O Hf O Hf O O O O O O Ce Sc Sc O Ce O Sc O O O O Sc Ce Ce O O O O O O", "tags": "0111000110110110100101010110110110111100010001011111101100011000100111012211111112222121122112112121121111221221212222211222112122222111221121211111111111111111111111", "positions_angstrom": [[1.367, 3.552, 9.348], [0.566, 5.381, 11.037], [6.783, 5.07, 9.901], [9.168, 5.743, 12.967], [2.68, 0.043, 7.553], [1.785, 3.06, 7.852], [7.221, 2.867, 6.237], [4.46, 8.813, 16.317], [10.378, 7.825, 11.802], [1.906, 1.447, 7.785], [6.47, 9.761, 11.876], [5.029, 6.951, 11.722], [5.672, 4.278, 8.94], [0.706, 10.36, 12.182], [6.108, 6.349, 10.679], [3.459, 10.0, 8.899], [4.815, 3.259, 16.469], [0.466, 3.497, 6.927], [2.461, 7.602, 8.879], [4.824, 10.308, 15.853], [6.526, 1.433, 5.836], [0.818, 0.043, 15.775], [8.234, 2.994, 7.589], [7.422, 10.444, 10.751], [9.153, 5.465, 6.859], [4.0, 4.022, 12.476], [8.838, 8.784, 15.181], [6.089, 9.77, 7.07], [8.971, 10.18, 11.217], [6.389, 9.127, 13.356], [8.081, 5.749, 9.178], [10.443, 9.341, 11.199], [0.344, 2.864, 11.793], [5.876, 3.805, 6.45], [5.334, 6.172, 17.429], [1.225, 6.003, 13.457], [3.639, 0.958, 15.775], [1.238, 3.906, 10.92], [10.291, 7.312, 8.172], [7.688, 7.738, 7.648], [4.943, 3.433, 7.761], [8.615, 1.345, 16.869], [8.811, 6.591, 7.98], [9.366, 3.856, 6.707], [3.839, 0.305, 6.406], [3.976, 7.982, 10.99], [5.399, 0.698, 6.802], [2.774, 3.806, 11.47], [7.727, 2.062, 12.919], [5.231, 3.004, 12.158], [4.436, 5.612, 12.421], [0.078, 6.266, 12.342], [6.79, 2.641, 11.731], [5.242, 8.067, 8.86], [7.311, 4.002, 10.994], [7.908, 9.01, 16.491], [3.756, 8.474, 9.431], [8.5, 3.417, 5.318], [6.584, 8.789, 8.237], [5.657, 10.14, 14.425], [0.927, 6.711, 17.554], [1.533, 9.385, 7.257], [3.312, 3.668, 7.55], [7.314, 9.8, 9.286], [7.905, 8.817, 13.865], [0.505, 9.265, 9.65], [5.182, 1.82, 7.992], [10.157, 6.44, 16.608], [6.903, 1.462, 10.596], [3.447, 2.352, 16.711], [1.046, 8.33, 8.436], [0.946, 1.324, 14.774], [8.422, 9.663, 23.148], [4.924, 0.599, 24.675], [0.066, 9.197, 18.836], [1.342, 0.206, 19.144], [1.628, 1.712, 20.488], [4.887, 5.545, 19.306], [8.41, 9.244, 21.124], [4.972, 9.508, 20.948], [10.352, 2.837, 20.54], [10.17, 5.531, 22.867], [1.418, 4.412, 23.152], [3.172, 0.275, 22.864], [3.171, 5.522, 22.857], [1.403, 9.514, 20.99], [10.172, 0.28, 22.856], [6.929, 6.339, 19.443], [1.366, 5.627, 19.337], [6.672, 6.998, 24.249], [1.42, 0.597, 24.676], [8.282, 3.825, 17.145], [4.958, 0.225, 19.024], [1.418, 3.039, 24.626], [4.91, 4.16, 21.042], [10.418, 3.915, 18.786], [4.917, 3.041, 24.63], [8.379, 4.851, 18.907], [3.17, 2.997, 22.67], [8.248, 8.279, 19.03], [6.471, 2.718, 20.567], [8.419, 5.851, 24.682], [1.48, 7.029, 20.734], [1.405, 4.215, 21.014], [9.864, 10.03, 15.083], [5.779, 0.515, 17.027], [10.171, 8.254, 22.669], [6.671, 8.252, 22.665], [6.636, 8.181, 20.49], [10.172, 7.001, 24.254], [4.922, 5.849, 24.671], [4.862, 6.967, 20.736], [10.172, 3.004, 22.668], [8.424, 3.694, 20.774], [3.172, 6.996, 24.245], [3.172, 8.248, 22.661], [10.173, 1.747, 24.25], [6.673, 0.28, 22.858], [6.672, 1.745, 24.254], [3.191, 2.957, 20.473], [9.856, 1.15, 19.655], [8.423, 0.598, 24.676], [1.421, 9.662, 23.147], [3.172, 1.746, 24.254], [10.1, 8.11, 20.466], [4.705, 1.634, 20.551], [8.421, 8.293, 24.622], [3.175, 8.206, 20.502], [4.921, 8.29, 24.619], [8.424, 3.039, 24.624], [4.921, 4.408, 23.151], [6.672, 5.527, 22.86], [8.422, 4.414, 23.154], [6.876, 1.027, 19.521], [3.116, 9.644, 18.972], [9.803, 6.166, 19.908], [1.424, 8.291, 24.62], [4.923, 9.662, 23.148], [3.425, 1.729, 18.299], [6.974, 7.433, 17.442], [1.424, 5.85, 24.678], [9.256, 2.996, 14.834], [6.666, 3.0, 22.673], [9.757, 7.446, 15.389], [8.776, 6.324, 17.461], [3.142, 6.914, 18.843], [8.506, 10.372, 18.409], [10.271, 2.841, 16.572], [8.551, 5.042, 14.628], [1.697, 9.242, 16.054], [7.038, 2.447, 15.95], [3.118, 4.419, 19.108], [2.815, 7.835, 16.904], [10.437, 5.02, 15.852], [0.654, 0.823, 17.247], [5.932, 8.898, 18.683], [2.076, 3.212, 16.399], [1.908, 4.855, 14.877], [5.139, 5.479, 15.273], [9.998, 1.459, 13.105], [3.551, 3.974, 14.034], [3.1, 6.209, 15.71], [5.597, 7.715, 13.077], [7.016, 6.548, 15.52], [6.712, 4.118, 14.615], [6.417, 3.932, 19.024]]}, "structure_after_r2SCAN": {"cell_angstrom": [10.5, 10.5, 30.0], "elements": "O O Si O Si Si Si O O O O Si O O O O O O O Si O Si O Si O Si Si O O Si O Si O O O O O Si O O Si O Si Si O O Si O O O O Si Si O O O Si O Si O O O O O O O O Si O Si Si O Hf O O Hf O Hf O O Hf O Hf O O O O O Hf Hf O O Hf O O O O Hf O O Hf O O O O O O O Hf Hf O O O O Hf O Hf O Hf Hf O O Hf Hf Hf O O Hf O O Hf O Hf O O O O Hf O Hf O O O O O O Ce Sc Sc O Ce O Sc O O O O Sc Ce Ce O O O O O O", "tags": "0111000110110110100101010110110110111100010001011111101100011000100111012211111112222121122112112121121111221221212222211222112122222111221121211111111111111111111111", "positions_angstrom": [[1.367, 3.552, 9.348], [0.566, 5.555, 10.862], [6.782, 5.081, 9.898], [9.189, 5.838, 12.817], [2.68, 0.043, 7.553], [1.785, 3.06, 7.852], [7.221, 2.867, 6.237], [4.526, 8.972, 16.084], [10.374, 7.953, 11.819], [1.906, 1.447, 7.785], [6.434, 9.838, 11.738], [5.055, 7.006, 11.7], [5.672, 4.278, 8.94], [0.748, 10.486, 12.09], [6.098, 6.372, 10.648], [3.459, 10.0, 8.899], [4.893, 3.41, 16.209], [0.466, 3.497, 6.927], [2.461, 7.602, 8.879], [4.875, 10.466, 15.635], [6.526, 1.433, 5.836], [0.892, 0.193, 15.559], [8.234, 2.994, 7.589], [7.455, 10.521, 10.692], [9.153, 5.465, 6.859], [4.007, 4.102, 12.38], [8.926, 8.934, 14.944], [6.089, 9.77, 7.07], [8.994, 10.278, 11.179], [6.427, 9.231, 13.218], [8.081, 5.749, 9.178], [10.455, 9.432, 11.17], [0.427, 3.104, 11.81], [5.876, 3.805, 6.45], [5.391, 6.349, 17.164], [1.278, 6.072, 13.274], [3.7, 1.117, 15.537], [1.275, 4.094, 10.848], [10.291, 7.312, 8.172], [7.688, 7.738, 7.648], [4.943, 3.433, 7.761], [8.688, 1.538, 16.65], [8.811, 6.591, 7.98], [9.366, 3.856, 6.707], [3.839, 0.305, 6.406], [3.965, 8.004, 10.995], [5.399, 0.698, 6.802], [2.836, 4.068, 11.305], [7.548, 2.067, 13.004], [5.172, 3.03, 12.022], [4.518, 5.68, 12.473], [0.094, 6.372, 12.219], [6.753, 2.687, 11.729], [5.242, 8.067, 8.86], [7.312, 4.058, 11.039], [7.991, 9.149, 16.246], [3.756, 8.474, 9.431], [8.5, 3.417, 5.318], [6.584, 8.789, 8.237], [5.733, 10.305, 14.235], [1.017, 6.864, 17.278], [1.533, 9.385, 7.257], [3.312, 3.668, 7.55], [7.314, 9.8, 9.286], [7.973, 8.968, 13.649], [0.505, 9.265, 9.65], [5.182, 1.82, 7.992], [10.25, 6.593, 16.341], [7.012, 1.561, 10.562], [3.529, 2.516, 16.473], [1.046, 8.33, 8.436], [1.01, 1.505, 14.605], [8.495, 9.785, 22.825], [4.997, 0.721, 24.352], [0.135, 9.31, 18.548], [1.427, 0.312, 18.898], [1.703, 1.849, 20.187], [4.964, 5.666, 19.01], [8.483, 9.391, 20.805], [5.044, 9.629, 20.636], [10.419, 2.959, 20.228], [10.243, 5.653, 22.544], [1.491, 4.534, 22.829], [3.245, 0.397, 22.54], [3.244, 5.644, 22.534], [1.493, 9.639, 20.683], [10.245, 0.402, 22.532], [7.012, 6.448, 19.147], [1.449, 5.748, 19.037], [6.745, 7.12, 23.926], [1.493, 0.719, 24.353], [8.266, 4.028, 16.735], [5.041, 0.358, 18.759], [1.49, 3.161, 24.303], [4.984, 4.286, 20.722], [10.444, 3.988, 18.437], [4.99, 3.163, 24.307], [8.437, 4.948, 18.563], [3.243, 3.119, 22.347], [8.349, 8.371, 18.765], [6.555, 2.844, 20.255], [8.492, 5.973, 24.359], [1.542, 7.158, 20.42], [1.472, 4.341, 20.682], [9.931, 10.198, 14.872], [5.846, 0.674, 16.778], [10.244, 8.376, 22.346], [6.744, 8.374, 22.342], [6.718, 8.295, 20.19], [10.245, 7.123, 23.931], [4.994, 5.971, 24.348], [4.944, 7.092, 20.433], [10.245, 3.126, 22.345], [8.496, 3.818, 20.452], [3.245, 7.118, 23.922], [3.244, 8.37, 22.338], [10.246, 1.869, 23.927], [6.746, 0.402, 22.535], [6.745, 1.867, 23.93], [3.276, 3.072, 20.142], [9.93, 1.245, 19.42], [8.496, 0.72, 24.353], [1.494, 9.784, 22.824], [3.245, 1.868, 23.931], [10.148, 8.198, 20.146], [4.792, 1.757, 20.276], [8.494, 8.415, 24.299], [3.254, 8.321, 20.194], [4.994, 8.412, 24.296], [8.496, 3.161, 24.301], [4.994, 4.53, 22.828], [6.745, 5.649, 22.537], [8.495, 4.536, 22.831], [6.966, 1.144, 19.249], [3.197, 9.758, 18.663], [9.884, 6.251, 19.587], [1.496, 8.413, 24.297], [4.996, 9.784, 22.824], [3.519, 1.878, 18.053], [7.055, 7.562, 17.174], [1.496, 5.972, 24.354], [9.34, 3.123, 14.57], [6.739, 3.122, 22.35], [9.865, 7.614, 15.133], [8.867, 6.464, 17.172], [3.219, 7.029, 18.563], [8.589, 10.505, 18.151], [10.35, 2.957, 16.343], [8.571, 5.183, 14.497], [1.779, 9.399, 15.791], [7.125, 2.505, 15.509], [3.198, 4.544, 18.792], [2.892, 7.981, 16.657], [10.509, 5.153, 15.626], [0.707, 0.946, 17.032], [6.05, 9.046, 18.397], [2.132, 3.353, 16.234], [1.958, 4.967, 14.716], [5.194, 5.593, 15.052], [10.05, 1.6, 12.967], [3.523, 3.974, 13.906], [3.173, 6.351, 15.474], [5.643, 7.806, 13.02], [7.095, 6.683, 15.28], [6.75, 4.268, 14.322], [6.49, 4.045, 18.712]]}, "run_times": ["melt and quench of 2 cells with the learned potential PET-MAD, 64 runs (166 atoms): 2,159 to 4,455 s each on 4 vCPUs (AMD EPYC, Intel Xeon).", "r²SCAN relaxation, 127 runs (166 atoms): 387 to 5,953 s each on 16 vCPUs (AMD EPYC, Intel Xeon).", "HSE06 single point, 4 runs (166 atoms): 468 to 1,099 s each on 16 vCPUs (AMD EPYC, Intel Xeon)."]}